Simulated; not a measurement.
{"formula": "BiV5O10", "space_group": "P1", "property": "orbital make-up of the electronic states", "method": {"name": "r²SCAN+U (U = 1 eV on V), with Löwdin's projections of the states", "program": "our DFT code", "known_error": "In our tests on eleven compounds of Cr to Ni, VASP's U, which acts on other orbitals than our DFT code's, gave the d states 1 to 9 points more of the valence edge, in one made the lowest empty state another band's, and moved the d states' centre up by up to 0.4 eV and the anion's p down by up to 0.6 in the five where those were compared, while another choice of orbitals often changes a share by 10 to 60% of itself."}, "notes": ["Our DFT code projects the states on free atoms' orbitals, made orthogonal by Löwdin's method, and our own script averages over energy, so counts and shares are approximate.", "A shell's centre is the mean energy of the middle 80% of its filled states, over all its element's atoms, and its marks are the means around their 10% and 90% points. Its count includes its share of the bonds, so a formally empty shell has one too.", "What a shell has below the lowest energy that is counted, as in the 2s bands of N, O and F, is left out, so its count can be short.", "Energies are from the valence-band top, and states are counted down to −12 eV, or −17 for Bi 6s. A shell may have gaps between its marks, so its centre is a mean and needn't be a level. Weight in a distant band can pull a mark far out, and the centre too.", "The U lowers the filled states of the shell that it acts on and raises the empty ones, so these figures depend on its size.", "The shares of the highest filled and the lowest empty state are means over any states that are degenerate with them. Those within 0.3 eV can differ, since a flatter band nearby can outweigh that state.", "The rest of the states lies in shells that aren't named, such as most elements' outer s, or in no orbital, as between the atoms. Most metals' empty p shells aren't projected on, so their neighbours' counts and shares take in part of that weight.", "These states are calculated without spin–orbit coupling, which would split Bi 6p.", "The remaining notes are on the crystal's structure and ground state.", "In our tests on oxides, the gap in r²SCAN with a U missed measured ones by 0.5 eV on average, and was about as often too wide as too narrow.", "r²SCAN+U can choose the wrong magnetic order, or give one to a crystal that really has none."], "caution": "The crystal's structure or ground state is in some doubt; see the notes after the results.", "structure": {"cell": {"a": 9.852, "b": 9.835, "c": 10.271, "alpha": 118.68, "beta": 118.71, "gamma": 89.98}, "sites": [["Bi", "1a", 0, 0, 0], ["Bi", "1a", 0.1965, 0.202, 0.4147], ["Bi", "1a", 0.4178, 0.4291, 0.8575], ["Bi", "1a", 0.6216, 0.6424, 0.2739], ["V", "1a", 0.0409, 0.5759, 0.4357], ["V", "1a", 0.0493, 0.2483, 0.8344], ["V", "1a", 0.1652, 0.9928, 0.6426], ["V", "1a", 0.1813, 0.6639, 0.0384], ["V", "1a", 0.2412, 0.7699, 0.8326], ["V", "1a", 0.2537, 0.4449, 0.232], ["V", "1a", 0.3668, 0.1885, 0.0388], ["V", "1a", 0.3793, 0.8594, 0.4389], ["V", "1a", 0.4364, 0.9745, 0.2319], ["V", "1a", 0.4555, 0.6438, 0.6358], ["V", "1a", 0.5726, 0.3908, 0.4435], ["V", "1a", 0.5768, 0.0587, 0.8342], ["V", "1a", 0.6379, 0.1684, 0.6356], ["V", "1a", 0.6557, 0.8481, 0.0386], ["V", "1a", 0.7673, 0.5848, 0.8325], ["V", "1a", 0.7794, 0.2563, 0.2303], ["V", "1a", 0.8414, 0.3777, 0.0407], ["V", "1a", 0.8538, 0.051, 0.4417], ["V", "1a", 0.9648, 0.7868, 0.234], ["V", "1a", 0.9801, 0.4646, 0.6348], ["O", "1a", 0.0172, 0.6552, 0.6324], ["O", "1a", 0.0126, 0.3648, 0.4277], ["O", "1a", 0.0493, 0.7577, 0.4371], ["O", "1a", 0.0563, 0.0245, 0.4328], ["O", "1a", 0.0628, 0.45, 0.2346], ["O", "1a", 0.157, 0.2035, 0.0281], ["O", "1a", 0.1552, 0.7814, 0.2364], ["O", "1a", 0.1763, 0.4679, 0.0334], ["O", "1a", 0.2046, 0.8693, 0.0367], ["O", "1a", 0.2179, 0.5687, 0.8405], ["O", "1a", 0.2509, 0.9623, 0.8332], ["O", "1a", 0.2585, 0.2249, 0.8376], ["O", "1a", 0.2709, 0.6458, 0.6289], ["O", "1a", 0.3467, 0.9851, 0.6333], ["O", "1a", 0.3635, 0.4107, 0.4318], ["O", "1a", 0.3725, 0.6784, 0.4376], ["O", "1a", 0.3999, 0.06, 0.4285], ["O", "1a", 0.4231, 0.7741, 0.2456], ["O", "1a", 0.4497, 0.1598, 0.2435], ["O", "1a", 0.4618, 0.4232, 0.2403], ["O", "1a", 0.4644, 0.8503, 0.0386], ["O", "1a", 0.5582, 0.1824, 0.0387], ["O", "1a", 0.5622, 0.6138, 0.8388], ["O", "1a", 0.5693, 0.8763, 0.8344], ["O", "1a", 0.6017, 0.9767, 0.6368], ["O", "1a", 0.6071, 0.2664, 0.843], ["O", "1a", 0.6407, 0.3625, 0.6355], ["O", "1a", 0.649, 0.6149, 0.6366], ["O", "1a", 0.6698, 0.0537, 0.4337], ["O", "1a", 0.7476, 0.3782, 0.4306], ["O", "1a", 0.7658, 0.8161, 0.2442], ["O", "1a", 0.7773, 0.0796, 0.2402], ["O", "1a", 0.8089, 0.4641, 0.2401], ["O", "1a", 0.8112, 0.167, 0.0319], ["O", "1a", 0.8421, 0.555, 0.0329], ["O", "1a", 0.8556, 0.8183, 0.0341], ["O", "1a", 0.871, 0.2545, 0.8386], ["O", "1a", 0.9478, 0.5787, 0.8364], ["O", "1a", 0.9772, 0.2728, 0.6379], ["O", "1a", 0.9719, 0.0185, 0.6331]], "relaxed_in": "r²SCAN+U (U = 1 eV on V)", "starting_structure": "a calculated one from the Materials Project"}, "values": {"filled_shells": {"Bi 6s": {"electrons_per_atom": 1.8, "centre_eV": -10.33, "lower_mark_eV": -11.7, "upper_mark_eV": -3.9}, "Bi 6p": {"electrons_per_atom": 1.8, "centre_eV": -3.55, "lower_mark_eV": -7.1, "upper_mark_eV": -0.4}, "V 3d": {"electrons_per_atom": 3.0, "centre_eV": -3.56, "lower_mark_eV": -6.6, "upper_mark_eV": -0.5}, "O 2p": {"electrons_per_atom": 4.9, "centre_eV": -4.68, "lower_mark_eV": -6.6, "upper_mark_eV": -2.8}}, "shares_within_0.3_eV_of_the_valence_band_top_percent": {"V 3d": 74, "O 2p": 16, "Bi 6p": 7, "Bi 6s": 1, "the rest": 2}, "shares_within_0.3_eV_of_the_conduction_band_bottom_percent": {"V 3d": 83, "O 2p": 14, "Bi 6p": 1, "the rest": 2}, "shares_of_the_highest_filled_state_percent": {"V 3d": 73, "O 2p": 17, "Bi 6p": 8, "Bi 6s": 1, "the rest": 1}, "shares_of_the_lowest_empty_state_percent": {"V 3d": 86, "O 2p": 11, "Bi 6p": 1, "the rest": 1}, "other_spins_edge_below_the_valence_band_top_eV": 0.27, "other_spins_edge_above_the_conduction_band_bottom_eV": 0.97, "top_and_bottom_have_opposite_spins": false}, "ground_state": {"method": "r²SCAN+U", "program": "our DFT code", "energy_above_hull_meV_per_atom": 9, "magnetic_order": "ferromagnetic"}, "notes_on_the_results": {"notes": ["The remaining notes are on the crystal's structure and ground state.", "The electrons with a U may settle in several states, and this is the lowest that a search found in this cell.", "The ground state's band edges weren't searched for again with spin–orbit coupling, so its gap with that may be too wide."]}, "run_times": {"this_property": ["Our DFT code, r²SCAN+U single point with density of states (64 atoms, 4×4×4 k-mesh, 392-point k-mesh for the density of states, spin-polarised): 77 min on 16 vCPUs (AMD EPYC)."]}}